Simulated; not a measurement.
{"formula": "Ca2AgZn", "space_group": "P2_1/m", "property": "relaxed structure and formation energy", "method": {"name": "r²SCAN", "program": "dft", "known_error": "On alloys and other crystals with few anions or none in our tests, it missed measured formation enthalpies by 0.05 eV per atom and volumes by 1.5% on average. Its competing phases and elements may have used any of our builds. Put on one zero, their energies agreed within 0.13 meV per atom in nine of ten, but about one magnetic run in fifty ended in another state."}, "notes": ["A learned potential took the relaxation's first steps, and DFT finished it. No distortion of lower symmetry was looked for, except any that an order of spins or orbitals brings, so the crystal may be unstable against one.", "The hull is built from a list of measured and predicted phases of these elements, in the same method. Most of those were relaxed by a learned potential and then loosely by DFT, which in a few left the potential's cell as it was.", "In our tests the cohesive energies of 22 transition metals missed by 0.4 eV per atom on average, and a compound carries its elements' errors in proportion.", "The states at the Fermi level are averaged over about 0.1 eV.", "A label such as Ca1 counts that element's sites, in the structure's order.", "The formation energy is relative to fcc Ca, fcc Ag and hcp Zn."], "values": {"formation_energy_eV_per_atom": -0.274, "energy_above_hull_meV_per_atom": 12, "cohesive_energy_eV_per_atom": 2.4, "band_gap_eV": 0.0, "states_at_fermi_level_per_eV_per_atom": 0.65, "unenhanced_sommerfeld_coefficient_mJ_per_K2_per_mol_of_atoms": 1.54, "density_g_per_cm3": 3.96, "volume_Å3_per_atom": 26.56, "magnetic_order": "none", "dimensions_of_bonding": 3, "is_polar": false, "nearest_neighbours_Å": {"Ag–Zn": 2.69, "Ca–Ag": 3.16}, "neighbours": {"Ca1": "4 Ag (1 at 3.17, 2 at 3.19 and 1 at 3.28 Å), 3 Zn (1 at 3.18 and 2 at 3.19 Å) and 6 Ca (4 at 3.89 and 2 at 3.95 Å)", "Ca2": "3 Ag (1 at 3.16 and 2 at 3.20 Å), 4 Zn (3 at 3.19 and 1 at 3.26 Å) and 6 Ca (2 at 3.89, 2 at 3.91 and 2 at 3.94 Å)", "Ag": "2 Zn at 2.69 Å (112° apart) and 7 Ca at 3.16 to 3.28 Å", "Zn": "2 Ag at 2.69 Å (112° apart) and 7 Ca (1 at 3.18, 5 at 3.19 and 1 at 3.26 Å)"}, "lowest_mixture_of_other_formulas": [{"formula": "Ca5Ag3", "space_group": "I4/mcm", "share_of_atoms": 0.5, "formation_energy_eV_per_atom": -0.257, "structure_is_from": "the Materials Project"}, {"formula": "CaZn2", "space_group": "Imma", "share_of_atoms": 0.375, "formation_energy_eV_per_atom": -0.318, "structure_is_from": "the Materials Project"}, {"formula": "CaAg", "space_group": "Cmcm", "share_of_atoms": 0.125, "formation_energy_eV_per_atom": -0.306, "structure_is_from": "the Materials Project"}], "energy_above_that_mixture_meV_per_atom": 12}, "structure": {"cell": {"a": 6.037, "b": 4.47, "c": 8.413, "beta": 110.62}, "sites": [["Ca", "2e", 0.2114, 0.25, 0.4282], ["Ca", "2e", 0.2128, 0.25, 0.9279], ["Ag", "2e", 0.6302, 0.25, 0.2831], ["Zn", "2e", 0.6355, 0.25, 0.7836]], "relaxed_in": "r²SCAN", "before_relaxation": {"source": "a calculated one from the Alexandria database", "space_group": "P2_1/m", "cell": {"a": 5.996, "b": 4.612, "c": 8.296, "beta": 110.17}, "sites": [["Ca", "2e", 0.2112, 0.25, 0.428], ["Ca", "2e", 0.2133, 0.25, 0.9283], ["Ag", "2e", 0.6343, 0.25, 0.2841], ["Zn", "2e", 0.6387, 0.25, 0.7844]]}}, "notes_on_the_results": {"notes": ["Another structure of this formula, one from OQMD in space group Amm2, lies 1 meV per atom below the crystal, which counts as a tie, and has nearly the same volume.", "No lower state came from starting with parallel or opposed spins. The first, coarse run had moments, which died in the relaxation."]}, "run_times": {"relaxation_and_ground_state": ["The learned potential PET-MAD, first guess at the structure, which DFT may not use (8 atoms): 12 s on 4 vCPUs (AMD EPYC).", "r²SCAN single point, 10 runs (8 atoms): from 11 s (168 k-points, light settings) to 34 s (168 k-points, spin-polarised, light settings) on 4 vCPUs (AMD EPYC), summing to 3.7 min.", "r²SCAN single point, 3 runs: from 11 s (8 atoms, 432 k-points) to 24 s (16 atoms, 100 k-points, spin-polarised, light settings) on 16 vCPUs (AMD EPYC), summing to 55 s.", "r²SCAN relaxation (8 atoms, 200 k-points, spin-polarised, 5 steps): 27 s on 16 vCPUs (AMD EPYC).", "r²SCAN single point with band energies (8 atoms, 240 k-points, bands at 311 k-points): 12 s on 16 vCPUs (AMD EPYC).", "Together these used 41 vCPU-minutes."]}}